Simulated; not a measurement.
{"formula": "BiPt2O4", "space_group": "I4_1/a", "property": "Bader charges", "method": {"name": "r²SCAN, with Bader's analysis of the density", "program": "our DFT code", "known_error": "In our tests on over 100 crystals, our DFT code's and VASP's mean charges of an element differed by 0.01 e in the median, and by about 0.3 e at most, in perchlorates, where our DFT code's match a calculation with all the electrons."}, "notes": ["A Bader charge is not an oxidation state: in a salt it's usually smaller, and in an alloy it also counts how the atoms share the space.", "Our own script averages the atoms' charges, and gives any maximum of the density on a bond between two like atoms of a non-metal or metalloid to those atoms.", "Electrons between the atoms, as in an electride, count as an atom's unless the density has a maximum there.", "The values leave out spin–orbit coupling."], "caution": "The crystal's structure or ground state is in some doubt; see the notes after the results.", "structure": {"origin_choice": 2, "cell": {"a": 5.921, "c": 10.177}, "sites": [["Bi", "4a", 0, 0.25, 0.125], ["Pt", "8d", 0, 0, 0.5], ["O", "16f", 0.1585, 0.0493, 0.3264]], "relaxed_in": "r²SCAN", "starting_structure": "a calculated one, made by putting other elements into a structure from the Materials Project or the Crystallography Open Database and relaxing it with the learned potential PET-OMat"}, "values": {"mean_charges_e": {"Bi": 2.03, "Pt": 1.03, "O": -1.02}, "mean_basin_volumes_Å3": {"Bi": 16.2, "Pt": 15.3, "O": 10.6}}, "ground_state": {"method": "r²SCAN", "program": "our DFT code", "energy_above_hull_meV_per_atom": 0, "magnetic_order": "none"}, "notes_on_the_results": {"notes": ["The remaining notes are on the crystal's structure and ground state.", "Learned potentials relaxed some other structures of this formula and put them higher, and DFT didn't calculate them, so one may still be lower."]}, "run_times": {"this_property": ["Our DFT code, r²SCAN single point with Bader charges (14 atoms, 576 k-points): 10 s on 16 vCPUs (AMD EPYC)."]}}